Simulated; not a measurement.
{"formula": "PbGdAgS3", "space_group": "C2/m", "property": "refractive index and optical absorption", "method": {"name": "r²SCAN by independent particles, moved to HSE06's gap, without excitons, local fields, phonons or spin–orbit coupling", "program": "dft", "known_error": "We have no test on magnets, and in our tests on 54 other crystals with direct gaps over 1.2 eV, it missed the refractive index measured below the gap by 3% on average."}, "notes": ["In a magnet one shift for all transitions is crude, and those within an ion's own shell, which colour many such crystals, are missing. If p, d or f levels of Pb form a band edge, spin–orbit coupling mixes them, which can brighten a weak or forbidden transition, though not one that parity forbids, and can shrink the spread between polarisations. r²SCAN misplaces the f levels of Gd, so the transitions from or to them are unreliable.", "The onsets share the error of HSE06's gap. In our tests on 56 compounds of Tl, Pb or Bi, HSE06 without spin–orbit coupling missed the measured gap by 0.5 eV on average, and was usually too wide.", "Coordinates of k are in the reciprocal axes of the conventional cell.", "The remaining notes are on the crystal's structure and ground state.", "The gap in r²SCAN is typically 20 to 30% too narrow, by our tests.", "With spin–orbit coupling a gap in r²SCAN is usually too narrow, so it needn't be nearer the real one than the gap without.", "r²SCAN can choose the wrong magnetic order, or give one to a crystal that really has none."], "caution": "Some of these results are doubtful; see the notes after them.", "structure": {"cell": {"a": 17.433, "b": 3.974, "c": 8.384, "beta": 103.99}, "sites": [["Ag", "4i", 0.0219, 0, 0.7118], ["Pb", "4i", 0.3672, 0, 0.9283], ["Gd", "4i", 0.336, 0, 0.4121], ["S", "2a", 0, 0, 0], ["S", "2d", 0, 0.5, 0.5], ["S", "4i", 0.172, 0, 0.3589], ["S", "4i", 0.1796, 0, 0.8216]], "relaxed_in": "r²SCAN", "starting_structure": "a calculated one from the Open Quantum Materials Database"}, "values": {"refractive_index_at_long_wavelengths": 2.83, "electronic_permittivity": 8.03, "refractive_index_at_589_nm": 3.16, "refractive_index_at_589_nm_by_polarisation": {"along c": 2.99, "along b": 3.15, "perpendicular to the bc plane": 3.32}, "birefringence_at_long_wavelengths": 0.165, "birefringence_at_589_nm": 0.334, "abbe_number": null, "onset_of_direct_absorption_at_1_per_μm_eV": 2.3, "onset_above_band_gap_eV": 0.31, "onset_of_direct_absorption_at_10_per_μm_eV": 2.94, "direct_absorption_at_589_nm_per_μm": 0.33, "efficiency_of_an_ideal_solar_cell_0.5_μm_thick_by_direct_absorption_percent": 15.2}, "ground_state": {"method": "r²SCAN", "program": "dft", "energy_above_hull_meV_per_atom": 21, "magnetic_order": "antiferromagnetic"}, "notes_on_the_results": {"notes": ["Every transition is moved up by 0.54 eV, which makes the least direct gap 2.00 eV, as in HSE06. That is also its band gap, to within 0.02 eV.", "The transition across r²SCAN's least direct gap, at the zone-boundary point k = (1, 0, 0), is weak: its Kane energy 2|p|²/m is 0.51 eV, as a mean over polarisations. The first transition at that point whose mean Kane energy is 1 eV or more lies 0.28 eV higher.", "Direct absorption that is under 1 per μm, but can still matter in a thick piece, begins at the least direct gap of 2.00 eV.", "Some polarisation reaches 1 per μm at 2.11 eV, and at 2.70 eV all of them do, a spread of 0.59 eV. The first polarisation lies along b and the last perpendicular to the ab plane, 90° apart.", "Up to 9 eV, the mean ε₂, smoothed by 0.1 eV, has a peak of 14 at 4.4 eV.", "Light of 589 nm lies above the direct gap, so the index there is the real part of a complex one, which we haven't tested and which can change fast with the wavelength. The mean index rises by 0.3120 from 656 to 486 nm, for an Abbe number of 6.9, which doesn't count, since the crystal absorbs at or near those wavelengths.", "Sunlight (AM1.5G) offers 14.8 mA/cm² above the band gap of 1.99 eV, of which a film 500 nm thick on a mirror, with no reflection at its front, absorbs 9.8. With only the radiative loss of a perfect absorber with that gap, a film's efficiency would be 15.2%.", "Spin–orbit coupling, which is left out, narrows the band gap by an estimated 0.18 eV, and may move the onsets by as much. The absorption at 589 nm could then be much stronger."]}, "run_times": {"this_property": ["HSE06 single point with band energies (12 atoms, 36 k-points, bands at 5 k-points, spin-polarised): 1.8 min on 16 vCPUs (Intel Xeon).", "r²SCAN single point with independent-particle optics (12 atoms, 160 k-points, 80-point k-mesh for the optics, 146 bands, k·p interpolation between the k-points, spin-polarised): 2.3 min on 16 vCPUs (Intel Xeon).", "r²SCAN single point with independent-particle optics (12 atoms, 160 k-points, 1 k-point for the optics, 42 empty bands, spin-polarised): 1.9 min on 16 vCPUs (Intel Xeon).", "Together these used 96 vCPU-minutes."]}}